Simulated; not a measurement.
{"formula": "Cs3HF2", "space_group": "I4/mmm", "property": "Bader charges", "method": {"name": "r²SCAN+rVV10, with Bader's analysis of the density", "program": "our DFT code", "known_error": "In our tests on over 100 crystals, our DFT code's and VASP's mean charges of an element differed by 0.01 e in the median, and by about 0.3 e at most, in perchlorates, where our DFT code's match a calculation with all the electrons."}, "notes": ["Sites are numbered by element in the order of the structure's list, and are given only where an element's atoms differ by 0.05 e or more.", "A Bader charge is not an oxidation state: in a salt it's usually smaller, and in an alloy it also counts how the atoms share the space.", "Our own script averages the atoms' charges, and gives any maximum of the density on a bond between two like atoms of a non-metal or metalloid to those atoms.", "The remaining notes are on the crystal's structure and ground state.", "The gap in r²SCAN+rVV10 is typically 20 to 30% too narrow, by our tests."], "structure": {"cell": {"a": 4.259, "c": 18.085}, "sites": [["Cs", "2a", 0, 0, 0], ["Cs", "4e", 0, 0, 0.3305], ["H", "2b", 0, 0, 0.5], ["F", "4e", 0, 0, 0.1666]], "relaxed_in": "r²SCAN+rVV10", "starting_structure": "a calculated one, made by putting other elements into a structure from the Materials Project or the Crystallography Open Database and relaxing it with the learned potential PET-OMat"}, "values": {"mean_charges_e": {"Cs": 0.84, "H": -0.75, "F": -0.89}, "charges_of_unlike_sites_e": {"Cs1": 0.79, "Cs2": 0.87}, "mean_basin_volumes_Å3": {"Cs": 37.1, "H": 16.7, "F": 18.1}}, "ground_state": {"method": "r²SCAN+rVV10", "program": "our DFT code", "energy_above_hull_meV_per_atom": 9, "magnetic_order": "none"}, "run_times": {"this_property": ["Our DFT code, r²SCAN+rVV10 single point with Bader charges (6 atoms, 243 k-points): 5 s on 4 vCPUs (AMD EPYC)."]}}